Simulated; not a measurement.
{"fragment": "Al(Me-amd)(CH3)", "formula": "AlC5H12N2", "abbreviations": {"Me-amd": "N,N'-dimethylacetamidinate, C4H9N2"}, "face": "Cu(111)", "about": "Part of a network of reactions for the thermal atomic layer deposition of Cu on itself. The slab was cut from the crystal at rev-vdW-DF2's lattice (a = 3.608 Å), and is 6.2 Å thick, with its lowest 50% of atoms held. In rev-vdW-DF2's tests of this slab with Cl, CO and an adatom, a finer k-mesh than the energies' moved an energy of adsorption by up to 0.02 eV (1.4%), a wider cell (where the site was the same) by 0.03 eV (2.2%), and more held layers by 0.04 eV (3.0%), where the percentages are of those energies' mean size.", "method": "Plane-wave PAW DFT. rev-vdW-DF2 made the structures and vibrations, from starts that learned potentials proposed, and r²SCAN+rVV10, optB88-vdW and RPBE are single points on those structures. optB88-vdW is close kin to rev-vdW-DF2, so their agreement shows little, and RPBE has no dispersion, so it binds large fragments too weakly. A star marks what is adsorbed. Each fragment is alone in its cell on a clean face, where a film that grows is crowded and rough. Energies are electronic, with no zero-point energy unless they say so. The slab is Cu64, with its lowest 32 atoms held, in a cell of 0.90 nm² by 25 Å, with a dipole correction. Its k-mesh is 2×2 shifted for structures and 4×4 shifted for energies, which are extrapolated from a Gaussian smearing of 0.2 eV. Each energy had a search for lower electronic states. rev-vdW-DF2's also tested for a magnet, and the other methods have spin only where it found one. Free molecules and solids were relaxed in rev-vdW-DF2 too, in cells and meshes of their own, and each method has one cutoff for them and the slab. Atoms count as bonded within 1.22 times the sum of their covalent radii plus 0.1 Å, and hollows of different stacking aren't told apart. Wavenumbers are with the slab held still, so by the reduced mass the stretch of a bond to one of its atoms is too low, by up to about half where that atom is much the lighter.", "search": "The learned potential PET-MAD relaxed 112 starts, which were made by docking it at random sites. It then tried 96 changes to the lowest. Another learned potential relaxed 144 more starts. DFT relaxed 5 of the proposed structures.", "known_errors": ["Against 9 binding energies of H, O and small molecules on Ru, Rh and Ir, derived from measurements, the mean absolute error was 0.33 eV (29% of the mean size) in rev-vdW-DF2, 0.49 (43%) in r²SCAN+rVV10, 0.33 (29%) in optB88-vdW and 0.29 (25%) in RPBE. In rev-vdW-DF2, all of them were too strong. RPBE's error is mostly that of NH₃ and two alkanes, which it binds too weakly or not at all. In rev-vdW-DF2, 7 differences between them of over 0.2 eV (0.61 on average) were 25% off, and 100% had the right sign. So rev-vdW-DF2 missed our pass mark (0.2 eV and 25%, with differences under 50% off and 85% right in sign). Trends between faces are barely tested. No measured case had a halogen, a precursor or a large ligand, or was on Mo or a compound.", "In all 26 whole reactions that were checked against tabulated enthalpies (of metal halides, carbonyls and RuO₄), all four methods put the way from the gaseous precursor to the film too far uphill, by a mean 1.6 to 1.9 eV a molecule (47% to 57% of the mean size). Their spread doesn't show this error, and how it's shared among the steps is unknown.", "A random 75 early fragments were searched again, about three times as hard and from another seed. In rev-vdW-DF2 that found a state over 0.1 eV lower (3% of a mean formation energy) in 6 of them, by at most 0.8 eV. The larger ones among them had had about 50 to 65 starts on PET-MAD, where later ones have 112."], "formation_energy_eV": {"reaction": "Al(solid) + 5 CH4(g) + 2 NH3(g) → Al(Me-amd)(CH3)* + 7 H2(g)", "rev-vdW-DF2": 2.73, "r²SCAN+rVV10": 3.11, "optB88-vdW": 2.35, "RPBE": 4.94, "range": "2.59 eV, 79% of their mean size (0.76 eV without RPBE)", "signs": "agree"}, "in_rev-vdW-DF2": {"bonded": "Al to 3 Cu", "bonds_to_the_slab_Å": {"Al1–Cu(s)": [2.54, 2.75, 2.76]}, "own_bonds_Å": {"Al1–C2": 1.98, "Al1–N10": 1.95, "C6–N10": 1.45, "Al1–C11": 2.37, "N10–C11": 1.34, "C11–C12": 1.49, "Al1–N16": 1.95, "C11–N16": 1.34, "N16–C17": 1.45}, "bader_charge_e": 0.51, "bader_charges_e": {"Al1": 2.1, "C2": -0.69, "C6": 0.36, "N10": -1.35, "C11": 0.97, "C12": 0.01, "N16": -1.35, "C17": 0.36}, "work_function_eV": {"clean": 5.02, "with_it": 3.95}, "d_band_centre_of_the_bonded_atoms_when_clean_eV": -2.44, "largest_move_of_a_slab_atom_Å": 0.05, "wavenumbers_cm-1": "34 39 40 47 63 94 98 100 120 123 136 148 167 218 230 252 278 315 425 547 564 581 613 642 649 797 937 1001 1064 1079 1098 1123 1138 1151 1242 1343 1371 1383 1396 1398 1408 1419 1431 1433 1438 1443 1483 1496 2875 2882 2909 2912 2927 2931 2987 2991 2996 3002 3005 3054", "structure_Å": "Al1 0.00 0.00 2.27; C2 -1.38 -0.93 3.34; H3 -1.38 -2.01 3.14; H4 -2.39 -0.55 3.12; H5 -1.17 -0.77 4.41; C6 0.19 3.09 3.25; H7 0.89 3.82 2.81; H8 0.12 3.28 4.34; H9 -0.80 3.28 2.81; N10 0.57 1.72 2.98; C11 1.76 1.20 3.32; C12 2.88 1.99 3.89; H13 3.65 1.35 4.35; H14 3.36 2.57 3.07; H15 2.52 2.72 4.63; N16 1.80 -0.10 3.01; C17 2.93 -0.96 3.27; H18 3.15 -1.03 4.35; H19 3.85 -0.62 2.76; H20 2.71 -1.97 2.90; Cu(s) -1.03 -0.57 0.01; Cu(s) 1.50 -0.57 0.04; Cu(s) 0.23 1.62 0.04"}, "run_times": ["a search for a fragment's poses with the learned potential PET-MAD (84 atoms): 585 s on 16 vCPUs (AMD EPYC).", "relaxations with a learned potential, and not DFT (84 atoms): 39 s on one shared H100.", "rev-vdW-DF2 relaxation of a slab, 6 runs (64 to 84 atoms): 33 to 1,036 s each on 16 vCPUs (AMD EPYC, Intel Xeon).", "rev-vdW-DF2 single point on a slab, with a search for lower electronic states, 3 runs (64 to 84 atoms): 22 to 596 s each on 16 vCPUs (AMD EPYC, Intel Xeon).", "r²SCAN+rVV10 single point on a slab, with a search for lower electronic states, 2 runs (64 to 84 atoms): 210 to 258 s each on 16 vCPUs (AMD EPYC).", "optB88-vdW single point on a slab, with a search for lower electronic states, 2 runs (64 to 84 atoms): 73 to 81 s each on 16 vCPUs (AMD EPYC, Intel Xeon).", "RPBE single point on a slab, with a search for lower electronic states, 2 runs (64 to 84 atoms): 50 to 81 s each on 16 vCPUs (AMD EPYC).", "rev-vdW-DF2 force constants of an adsorbate by finite differences in the DFT code, 4 runs (84 atoms): 389 to 1,382 s each on 16 vCPUs (AMD EPYC, Intel Xeon)."]}